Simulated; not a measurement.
{"formula": "Hf3TiTe8", "space_group": "R-3m", "property": "band gap", "method": {"name": "HSE06, without phonons or spin–orbit coupling, but for the values that name the coupling", "program": "dft", "known_error": "In our tests HSE06 closed several narrow gaps, of up to 0.3 eV, and an optical one of 0.75 eV. A zero can also be false where the real crystal has a lower symmetry."}, "notes": ["The calculation keeps the crystal's symmetry, so it could miss a gap that needs orbitals or charges to order, or atoms to pair."], "values": {"band_gap_eV": 0.0, "band_gap_with_spin_orbit_eV": 0.0}, "structure": {"cell": {"a": 7.847, "c": 20.851}, "sites": [["Hf", "9d", 0.5, 0, 0.5], ["Ti", "3b", 0, 0, 0.5], ["Te", "6c", 0, 0, 0.2516], ["Te", "18h", 0.1628, 0.8372, 0.5829]], "relaxed_in": "r²SCAN+rVV10", "starting_structure": "a calculated one from the Alexandria database"}, "ground_state": {"method": "r²SCAN+rVV10", "program": "dft", "energy_above_hull_meV_per_atom": 21, "band_gap_eV": 0.0, "band_gap_with_spin_orbit_eV": 0.0, "magnetic_order": "none"}, "notes_on_the_results": {"notes": ["The valence and conduction bands overlap, by at least 0.17 eV.", "When HSE06 is made self-consistent with spin–orbit coupling, any gap is still under 0.05 eV."]}, "run_times": {"this_property": ["HSE06 single point with band energies (12 atoms, 50 k-points, bands at 6 k-points): 67 s on 16 vCPUs (Intel Xeon).", "HSE06 single point (12 atoms, 50 k-points): 19 s on 16 vCPUs (AMD EPYC).", "HSE06+SOC single point with band energies (12 atoms, 50 k-points, bands at 1 k-point): 8.9 min on 16 vCPUs (Intel Xeon).", "Together these used 2.8 vCPU-hours."]}}